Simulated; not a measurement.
{"formula": "Sr3InO", "space_group": "C2/m", "property": "plasma frequency and Fermi velocity", "method": {"name": "r²SCAN+rVV10", "program": "The DFT code and BoltzTraP2 26.3.1", "known_error": "In our tests on 28 metals, its plasma frequencies missed the measured ones by 13% in the median and were mostly too high, most of all in the magnets Fe and FeSn, at 1.7 and 2.6 times the measured."}, "notes": ["BoltzTraP2 interpolated the bands from 464 irreducible k-points. The sums over the Fermi surface are at 300 K, without spin–orbit coupling. The plasma frequency is Drude's, unscreened. All electrons are taken to have one mean free path λ, which isn't calculated. Correlations that make electrons heavier are left out."], "structure": {"cell": {"a": 15.119, "b": 3.956, "c": 12.287, "beta": 112.55}, "sites": [["Sr", "4i", 0.0481, 0, 0.3909], ["Sr", "4i", 0.1123, 0, 0.965], ["Sr", "4i", 0.3028, 0, 0.314], ["In", "4i", 0.4153, 0, 0.8193], ["O", "4i", 0.1059, 0, 0.6007]], "relaxed_in": "r²SCAN+rVV10", "starting_structure": "a calculated one from the Alexandria database"}, "values": {"plasma_frequency_eV": 2.39, "rms_fermi_velocity_1e5_m_per_s": 4.15, "resistivity_times_mean_free_path_1e-16_ohm_m2": 39.1, "lowest_plasma_frequency_eV": 1.63, "highest_plasma_frequency_eV": 3.15, "resistivity_times_mean_free_path_along_best_axis_1e-16_ohm_m2": 25.5, "resistivity_times_mean_free_path_along_worst_axis_1e-16_ohm_m2": 70.4}, "ground_state": {"method": "r²SCAN+rVV10", "program": "dft", "energy_above_hull_meV_per_atom": 151, "magnetic_order": "none"}, "notes_on_the_results": {"notes": ["The plasma frequency is 3.15 eV along b, 2.12 normal to the bc plane and 1.63 along c, with a root mean square of 2.39. On their own k-mesh, these sums have 0.43 states per eV and atom at the Fermi level.", "The resistivity times λ is 25.5 × 10⁻¹⁶ Ω m² along b, 42.9 at 8° from the normal to the bc plane and 70.4 at 8° from c, with a harmonic mean of 39.1.", "The remaining notes are on the crystal's structure and ground state.", "The crystal lies 151 meV per atom above another structure of this formula, one from OQMD in space group Pm-3m."]}, "run_times": {"this_property": ["r²SCAN+rVV10 single point with band energies, 5 runs (10 atoms, 144 k-points): from 12 s (bands at 64 k-points) to 27 s (bands at 464 k-points) on 16 vCPUs (Intel Xeon), summing to 1.8 min.", "BoltzTraP2, band interpolation and Boltzmann transport, 3 runs (10 atoms, 4 bands): from 3 s (64 irreducible k-points) to 3 s (464 irreducible k-points) on 4 vCPUs (Intel Xeon), summing to 9 s.", "Together these used 29 vCPU-minutes."]}}